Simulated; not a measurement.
{"step": "CCHC* → CHC* + C*", "face": "HfSi(210)", "about": "Part of a network of reactions for the thermal atomic layer deposition of HfSi on itself. The slab was cut from the crystal at rev-vdW-DF2's lattice (a = 6.878, b = 3.778, c = 5.234 Å), and is 6.0 Å thick, with its lowest 42% of atoms held and Si outermost. In rev-vdW-DF2 it had the lowest surface energy of 39 endings of 9 low-index faces that aren't polar, each in its smallest cell, at chemical potentials midway between those of the film's equilibria with its two neighbouring solids. In rev-vdW-DF2's tests of this slab with Cl, CO and an adatom, a finer k-mesh than the energies' moved an energy of adsorption by up to 0.004 eV (0.2%), a wider cell (where the site was the same) by 0.009 eV (0.5%), and more held layers by 0.07 eV (4.1%), where the percentages are of those energies' mean size.", "method": "Plane-wave PAW DFT in our DFT code. rev-vdW-DF2 made the structures and vibrations, from starts that learned potentials proposed, and r²SCAN+rVV10, optB88-vdW and RPBE are single points on those structures. optB88-vdW is close kin to rev-vdW-DF2, so their agreement shows little, and RPBE has no dispersion, so it binds large fragments too weakly. A star marks what is adsorbed. Each fragment is alone in its cell on a clean face, where a film that grows is crowded and rough. Energies are electronic, with no zero-point energy unless they say so. The slab is Hf24Si24, with its lowest 20 atoms held, in a cell of 1.07 nm² by 22.5 Å, with a dipole correction. Its k-mesh is 2×2 shifted for structures and 3×3 for energies, which are extrapolated from a Gaussian smearing of 0.2 eV. Each energy had a search for lower electronic states. rev-vdW-DF2's also tested for a magnet, and the other methods have spin only where it found one. Wavenumbers are with the slab held still, so by the reduced mass the stretch of a bond to one of its atoms is too low, by up to about half where that atom is much the lighter. Reactants and products are each at their lowest found, and apart, from runs that aren't among those timed here. Atoms count as bonded within 1.22 times the sum of their covalent radii plus 0.1 Å, and hollows of different stacking aren't told apart.", "search": "The learned potential PET-MAD began 18 scans and 40 guesses with the bonds half made, and refined the lowest, which it also tried at 24 other places. Another learned potential climbed from 32 copies of the lowest tops. DFT tried 4 of the lowest paths, and a lower one may exist. Moves between sites and conformers are taken to be faster than the step. One calculator jumped between all these structures, which is the likely cause of any warning on its trajectory's energy.", "known_errors": ["Against 15 barriers of small molecules on Ru, Rh, Ir and NiAl, derived from measurements (three are those of functionals that match molecular beams, one of them RPBE), the mean absolute error was 0.41 eV (46% of the mean size) in rev-vdW-DF2, 0.50 (55%) in r²SCAN+rVV10, 0.35 (39%) in optB88-vdW and 0.16 (18%) in RPBE. On average rev-vdW-DF2 put the 7 from the gas 0.56 eV (77%) too low, the 5 splittings on the surface 0.29 eV (31%) too low and the 3 recombinations 0.28 eV (22%) too high. In rev-vdW-DF2, 29 differences between them of over 0.2 eV (0.87 on average) were 58% off, and 86% had the right sign. So rev-vdW-DF2 missed our pass mark (0.2 eV and 25%, with differences under 50% off and 85% right in sign). RPBE met it. Trends between faces are barely tested. No measured case had a halogen, a precursor or a large ligand, or was on Mo or a silicide.", "A random 162 steps were searched again on PET-MAD alone, about three times as hard and from another seed. In rev-vdW-DF2 its top was over 0.1 eV lower (about 14% of a typical barrier) in 24, and that much higher in 11. Only 10 of the lower ones were converged saddles that lead to the products, and those were at most 0.5 eV lower.", "As a test of the program alone, VASP made r²SCAN+rVV10 single points on the same structures for 1099 steps of smaller fragments without spin. Its barriers differed from our DFT code's by a mean 0.004 eV (0.6% of their mean size), and by at most 0.03."], "outcome": "The top is a saddle that was converged on DFT's forces, with a negative curvature along its mode. DFT relaxations from its two sides gave the structures before and after it. Those could stop at 0.05 eV/Å, so either may be a shelf and no true minimum.", "top_above_the_reactants_eV": {"rev-vdW-DF2": 2.01, "r²SCAN+rVV10": 2.08, "optB88-vdW": 1.97, "RPBE": 2.02, "range": "0.11 eV, 5% of their mean size (0.11 eV without RPBE)"}, "reaction_energy_eV": {"rev-vdW-DF2": 0.87, "r²SCAN+rVV10": 0.92, "optB88-vdW": 0.83, "RPBE": 1.03, "range": "0.20 eV, 22% of their mean size (0.09 eV without RPBE)", "signs": "agree"}, "rates": {"about": "By transition-state theory, at kT/h over the highest in free energy of the top and the two sides, with no tunnelling, diffusion or count of equivalent paths. Where two fragments meet, a constant is per site, and is to be multiplied by both coverages. The adsorbate's atoms vibrate harmonically on a rigid slab, with imaginary modes and those under 50 cm⁻¹ raised to that, which understates the entropy of what is loosely bound.", "°C": [200, 300, 400], "forward": {"rev-vdW-DF2_zero_point_change_to_the_top_eV": -0.08, "rev-vdW-DF2_prefactor_over_the_top_at_300_°C_per_s": "1.2e+13", "log10_rate_constant_per_s": {"rev-vdW-DF2": [-7.5, -3.9, -1.3], "r²SCAN+rVV10": [-8.4, -4.6, -1.9], "optB88-vdW": [-7.1, -3.5, -1.0], "RPBE": [-7.7, -4.0, -1.4], "range": [1.3, 1.1, 0.9], "range_without_RPBE": [1.3, 1.1, 0.9]}}, "backward": {"rev-vdW-DF2_zero_point_change_to_the_top_eV": -0.01, "rev-vdW-DF2_prefactor_over_the_top_at_300_°C_per_s": "7.2e+12", "log10_rate_constant_per_s": {"rev-vdW-DF2": [0.8, 3.0, 4.5], "r²SCAN+rVV10": [0.6, 2.7, 4.3], "optB88-vdW": [0.9, 3.0, 4.5], "RPBE": [2.4, 4.2, 5.5], "range": [1.8, 1.5, 1.2], "range_without_RPBE": [0.3, 0.3, 0.2]}}}, "in_rev-vdW-DF2": {"apart": {"CCHC*": "C to 2 Hf and 1 Si (×2); C to 1 Hf", "C*": "C to 4 Hf and 1 Si", "CHC*": "C to 2 Hf and 1 Si (×2)"}, "along_the_path": {"before": {"eV_against_the_top_on_the_structures_mesh": -1.86, "parting_C1–C2_Å": 1.44, "bonded": "C to 2 Hf and 1 Si (×2); C to 1 Hf"}, "top": {"eV_against_the_top_on_the_structures_mesh": 0.0, "parting_C1–C2_Å": 2.54, "bonded": "C to 2 Hf and 1 Si (×2); C to 1 Hf"}, "after": {"eV_against_the_top_on_the_structures_mesh": -0.57, "parting_C1–C2_Å": 3.31, "bonded": "C to 2 Hf and 1 Si (×3)"}}, "at_the_top": {"bonds_to_the_slab_Å": {"C1–Si(s)": [1.81], "C1–Hf(s)": [2.09, 2.19], "C2–Hf(s)": [2.29], "C4–Si(s)": [2.05], "C4–Hf(s)": [2.14, 2.44]}, "own_bonds_Å": {"C2–H3": 1.09, "C2–C4": 1.33}, "bader_charge_e": -3.01, "bader_charges_e": {"C1": -1.75, "C2": -0.38, "H3": 0.11, "C4": -0.98}, "work_function_eV": {"clean": 4.4, "with_it": 4.5}, "d_band_centre_of_the_bonded_atoms_when_clean_eV": 1.4, "largest_move_of_a_slab_atom_Å": 0.23, "wavenumbers_cm-1": "146i 269 342 398 424 484 531 632 671 825 1400 3107", "structure_Å": "C1 0.00 0.00 0.69; C2 1.64 -1.78 1.46; H3 1.86 -1.34 2.44; C4 1.21 -2.96 1.01; Hf(s) 1.18 -1.22 -0.71; Hf(s) -1.80 0.12 -0.36; Si(s) 0.58 1.62 0.14; Hf(s) 0.59 -4.47 -0.38; Si(s) 2.97 -3.28 0.00"}}, "notes_on_the_results": {"doubts": ["C* moves an atom of the slab by 0.99 Å, so it doesn't simply lie on the face as that was cut."]}, "run_times": ["a search for a fragment's poses with the learned potential PET-MAD (52 atoms): 210 s on 16 vCPUs (AMD EPYC).", "a search for a step's saddles with the learned potential PET-MAD (52 atoms): 414 s on 16 vCPUs (AMD EPYC).", "rev-vdW-DF2 search for a saddle and its ends in our DFT code, with the learned potential PET-MAD choosing the steps, 2 runs (52 atoms): 470 to 625 s each on 16 vCPUs (AMD EPYC, Intel Xeon).", "rev-vdW-DF2 relaxation of a slab in our DFT code (48 atoms): 69 s on 16 vCPUs (Intel Xeon).", "rev-vdW-DF2 single point on a slab in our DFT code, with a search for lower electronic states, 3 runs (48 to 52 atoms): 25 to 472 s each on 16 vCPUs (Intel Xeon).", "r²SCAN+rVV10 single point on a slab in our DFT code, with a search for lower electronic states, 2 runs (48 to 52 atoms): 90 to 108 s each on 16 vCPUs (AMD EPYC).", "optB88-vdW single point on a slab in our DFT code, with a search for lower electronic states, 2 runs (48 to 52 atoms): 50 to 82 s each on 16 vCPUs (AMD EPYC, Intel Xeon).", "RPBE single point on a slab in our DFT code, with a search for lower electronic states, 2 runs (48 to 52 atoms): 24 to 28 s each on 16 vCPUs (AMD EPYC, Intel Xeon).", "searches for saddles and their ends with a learned potential, and not DFT (52 atoms): 16 s on one shared H100.", "rev-vdW-DF2 force constants of an adsorbate by finite differences in our DFT code (52 atoms): 344 s on 16 vCPUs (Intel Xeon)."]}